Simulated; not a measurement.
{"formula": "PbAl2S4", "space_group": "Cccm", "property": "lattice thermal conductivity", "of": {"temperature_K": 300}, "method": {"name": "the phonons' Boltzmann equation with three-phonon, four-phonon and isotope scattering, and wave-like tunnelling between branches, on forces from r²SCAN", "program": "The DFT code, phono3py 4.13 and FourPhonon 1.3, with our own scripts for the force constants", "known_error": "In our test of r²SCAN near 300 K on 7 crystals with such strongly damped phonons, it was typically a factor of 1.4 from the measured value, and mostly too low."}, "notes": ["The crystal is taken as perfectly ordered, and any mixing of its elements on one kind of site, as in a solid solution, would usually lower the conductivity, and greatly if their masses differ widely.", "The conductivity is a mean over directions, for the perfect lattice as it is at 0 K, whether or not that survives to this temperature.", "The force constants were fitted to the forces in 100 randomly displaced supercells, with Born charges found by perturbation theory with r²SCAN.", "The strongest bonds set the cubic forces' share, which says little of a loosely held atom.", "The carriers' medians are weighted by the heat that each mode carries, and that of the free path needn't be the product of the other two. These medians follow whichever modes still carry the heat, so more scattering can raise them.", "The carriers' speed along a direction is only its part that way, and the figures that name no direction are of the mean.", "Branches are counted from the lowest at each wavevector.", "The phonons' mesh has 550 wavevectors, and a listed mode's share of the heat is that of all its equivalent wavevectors together. The modes nearest Γ also stand for the longer waves that the mesh misses, so their shares, and those of the lowest frequencies, depend on the mesh. The four-phonon rates are sampled at random, so the lifetime and share of a mode that is scattered mostly that way can be far off.", "Tunnelling between branches is in the conductivity, and is left out of the shares of the heat and of the medians.", "Wavevectors q are in the reciprocal axes of the conventional cell. After ≡ comes the shortest equivalent one.", "The vibrations are calculated without spin–orbit coupling, which can shift them with such heavy atoms.", "The remaining notes are on the crystal's structure and ground state.", "A real form can lie above another if it is made at high pressure or temperature. DFT can also misrank two forms, as r²SCAN puts rutile above anatase, and hcp Co above bcc.", "The gap in r²SCAN is typically 20 to 30% too narrow, by our tests.", "With spin–orbit coupling a gap in r²SCAN is usually too narrow, so it needn't be nearer the real one than the gap without."], "caution": "Some of these results are doubtful; see the notes after them.", "values": {"conductivity_W_per_m_K": 1.2, "conductivity_by_axis_W_per_m_K": {"a": 2.7, "b": 0.52, "c": 0.53}, "isotopically_pure_conductivity_W_per_m_K": 1.3, "conductivity_in_100_nm_grains_W_per_m_K": 1.2, "conductivity_by_axis_within_one_100_nm_grain_W_per_m_K": {"a": 2.6, "b": 0.49, "c": 0.47}, "frequency_below_which_heat_is_carried_in_100_nm_grains_cm-1": {"50%": 180, "90%": 322}, "percent_of_heat_by_the_lowest_three_branches_in_100_nm_grains": 9, "lattice_thermal_diffusivity_mm2_per_s": 0.81, "isochoric_heat_capacity_MJ_per_m3_K": 1.54, "heat_carriers": {"median_free_path_nm": 4.1, "median_speed_km_per_s": 2.8, "median_lifetime_ps": 1.4, "percent_of_heat_capacity_that_carries_half_the_heat": 4.4}, "heat_carriers_along_the_best_direction": {"median_speed_km_per_s": 3.1, "median_lifetime_ps": 1.4, "percent_of_heat_capacity_that_carries_half_the_heat": 3.6}, "heat_carriers_along_the_worst_direction": {"median_speed_km_per_s": 1.0, "median_lifetime_ps": 1.7, "percent_of_heat_capacity_that_carries_half_the_heat": 2.2}, "frequency_below_which_heat_is_carried_cm-1": {"50%": 179, "90%": 319}, "percent_of_heat_by_frequency_cm-1": {"0 to 50": 19, "50 to 100": 8, "100 to 150": 11, "150 to 200": 21, "200 to 250": 17, "250 to 300": 14, "300 to 350": 5, "350 to 400": 1, "over 400": 5}, "percent_of_heat_by_branch": {"1": 3, "2": 5, "3": 2, "4": 2, "5": 7, "6": 2, "7 to 42": 79}, "modes_that_carry_the_most_heat": [{"branch": 5, "at": "q = (0, 0, 1/5)", "equivalent_wavevectors": 2, "frequency_cm-1": 26, "speed_km_per_s": 3.9, "lifetime_ps": 14, "percent_of_heat": 1.9}, {"branch": 5, "at": "q = (1/11, 0, 0)", "equivalent_wavevectors": 2, "frequency_cm-1": 27, "speed_km_per_s": 4.3, "lifetime_ps": 13, "percent_of_heat": 1.6}, {"branch": 2, "at": "q = (0, 0, 1/5)", "equivalent_wavevectors": 2, "frequency_cm-1": 14, "speed_km_per_s": 1.9, "lifetime_ps": 34, "percent_of_heat": 1.1}, {"branch": 2, "at": "q = (0, 1/5, 0)", "equivalent_wavevectors": 2, "frequency_cm-1": 16, "speed_km_per_s": 2.3, "lifetime_ps": 23, "percent_of_heat": 1.1}, {"branch": 2, "at": "q = (0, 1/5, 1/5)", "equivalent_wavevectors": 4, "frequency_cm-1": 20, "speed_km_per_s": 1.9, "lifetime_ps": 16, "percent_of_heat": 0.8}, {"branch": 5, "at": "q = (1/11, 1/5, 0)", "equivalent_wavevectors": 4, "frequency_cm-1": 34, "speed_km_per_s": 3.3, "lifetime_ps": 4.9, "percent_of_heat": 0.8}, {"branch": 19, "at": "q = (5/11, 1/5, 1/5)", "equivalent_wavevectors": 8, "frequency_cm-1": 180, "speed_km_per_s": 4.3, "lifetime_ps": 1.8, "percent_of_heat": 0.6}, {"branch": 5, "at": "q = (0, 1/5, 1/5)", "equivalent_wavevectors": 4, "frequency_cm-1": 34, "speed_km_per_s": 3.3, "lifetime_ps": 4.0, "percent_of_heat": 0.6}], "heat_capacity_weighted_anharmonic_linewidth_percent_of_frequency": 5.6, "that_linewidth_without_four_phonon_scattering_percent": 3.6, "cubic_forces_at_classical_thermal_displacements_percent_of_harmonic": 16, "four_phonon_percent_of_heat_carrying_phonons_scattering": 24, "tunnelling_percent_of_conductivity": 16}, "structure": {"cell": {"a": 5.94, "b": 10.487, "c": 10.517}, "sites": [["Pb", "4a", 0, 0, 0.25], ["Al", "8l", 0.0011, 0.2611, 0], ["S", "8k", 0.25, 0.25, 0.1626], ["S", "8l", 0.2329, 0.912, 0]], "relaxed_in": "r²SCAN", "starting_structure": "a calculated one from the Materials Project"}, "ground_state": {"method": "r²SCAN", "program": "dft", "energy_above_hull_meV_per_atom": 12, "magnetic_order": "none"}, "notes_on_the_results": {"notes": ["The conductivity would be 42% higher without four-phonon scattering, and unchanged in the relaxation-time approximation.", "Our own correction for the longest sound waves, which phono3py's mesh samples poorly, gives 4% of the conductivity.", "The grains' walls are taken to scatter every phonon. The conductivity in grains includes 0.20 W/(m K) of tunnelling, which was calculated again with the walls' scattering added to the modes' widths. The values by axis within one grain include tunnelling.", "Tunnelling isn't calculated again for the mean values without four-phonon scattering and with one isotope of each element, but is held at 0.20 W/(m K).", "By the fitted force constants, the lowest optical mode at Γ is 17 cm⁻¹, moving the atoms mostly along b, with 99% of its kinetic energy on Pb; and the lowest mode of the waves that double the cell, at the zone-boundary point q = (1, 0, 0) ≡ (0, 1, 0), is 20 cm⁻¹, moving the atoms mostly along c, with 98% of its kinetic energy on Pb. Under 40 cm⁻¹ the fit can be off by tens of cm⁻¹, and can hide a weak instability. A mode can be low because its atoms are heavy, so these shares needn't show which atom is held most loosely.", "At 300 K its phonons are strongly damped. Heat then also shifts their frequencies, which is left out, and can change the value by a third or more.", "In its harmonic spectrum, by frozen waves, a mode at Γ or on the zone's boundary is too soft, beside the calculation's noise, to be sure of its frequency or that it's real.", "The remaining notes are on the crystal's structure and ground state.", "The crystal lies 12 meV per atom above another structure of this formula, one built by analogy with a form of SrAl₂S₄, in space group Fddd."]}, "run_times": {"this_property": ["Drawing of randomly displaced supercells: 1 s on 4 vCPUs (AMD EPYC).", "r²SCAN single point, 104 runs: from 7 s (42 atoms, 2×2×2 k-mesh) to 23 s (70 atoms, 12 k-points) on 16 vCPUs (AMD EPYC), summing to 20 min.", "r²SCAN DFPT permittivity and Born charges with their ground state (14 atoms, 32 k-points, further k-points of its own for the field's response): 19 s on 16 vCPUs (AMD EPYC).", "phono3py and FourPhonon, phonon Boltzmann transport with three-phonon scattering and randomly sampled four-phonon processes, after a fit of force constants to given forces (14 atoms, 550 three-phonon q-points): 4.3 min on 16 vCPUs (AMD EPYC).", "Together these used 6.4 vCPU-hours."]}}